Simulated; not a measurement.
{"formula": "La3Y13O24", "space_group": "C2", "property": "surface energy and band edges", "of": {"face": "(2 1 -1)", "terminations": ["2 O, with O at 0.11 Å beneath it as cut", "3 O, with 6 O at 0.35 Å beneath it as cut"]}, "method": {"name": "r²SCAN on a slab, with HSE06 for the band edges that are marked so", "program": "dft", "known_error": "In our tests on ten faces, ionisation energies were on average 0.4 eV off in HSE06 and 0.8 in r²SCAN, and up to 1.1 and 1.7 too low (MgO), and seven faces' affinities 0.3 and 0.4 eV off on average, and up to 0.9 and 1.2; the surface energy is untested."}, "notes": ["The band edges are the crystal's own, and leave out the face's states in the gap, which either side may hold.", "The cut breaks 10.0 Y–O (2.26 to 2.35 Å) and 2.0 La–O (2.35 to 2.43 Å) bonds per nm², for the two new faces together.", "The slab's two sides differ, so its energy and stress are their means, and any pair of numbers is in the order of the terminations.", "The slab is bare and stoichiometric. A learned potential (PET-OMat) chose its cut and starting positions, from which r²SCAN relaxed it, with its middle held. A reconstruction may have been missed.", "The remaining notes are on the crystal's structure and ground state.", "The gap in r²SCAN is typically 20 to 30% too narrow, by our tests."], "values": {"mean_surface_energy_J_per_m2": 0.97, "ionisation_energy_eV": [5.79, 5.75], "electron_affinity_eV": [1.6, 1.56], "ionisation_energy_hse06_eV": [6.48, 6.44], "electron_affinity_hse06_eV": [1.26, 1.22], "filled_surface_states_above_valence_top_eV": 0.53, "empty_surface_states_below_conduction_bottom_eV": 0.33, "mean_tensile_surface_stress_averaged_over_directions_N_per_m": 0.9, "outer_atoms_move_out_from_slab_middle_A": [{"O": -0.13}, {"O": -0.13}]}, "structure": {"cell": {"a": 15.157, "b": 10.759, "c": 10.746, "beta": 134.78}, "sites": [["La", "2a", 0, 0, 0], ["La", "4c", 0.2199, 0.5264, 0.9707], ["Y", "2a", 0, 0.4899, 0], ["Y", "2b", 0, 0.0599, 0.5], ["Y", "2b", 0, 0.5624, 0.5], ["Y", "4c", 0.0048, 0.7742, 0.2538], ["Y", "4c", 0.0065, 0.2806, 0.2618], ["Y", "4c", 0.2191, 0.0282, 0.4716], ["Y", "4c", 0.2476, 0.7792, 0.7123], ["Y", "4c", 0.2492, 0.2751, 0.7792], ["O", "4c", 0.0971, 0.406, 0.7005], ["O", "4c", 0.0968, 0.6467, 0.9926], ["O", "4c", 0.098, 0.9076, 0.4873], ["O", "4c", 0.1056, 0.153, 0.2232], ["O", "4c", 0.1229, 0.1422, 0.771], ["O", "4c", 0.1275, 0.9043, 0.9759], ["O", "4c", 0.1298, 0.636, 0.478], ["O", "4c", 0.131, 0.4204, 0.2822], ["O", "4c", 0.1329, 0.3649, 0.0162], ["O", "4c", 0.134, 0.6855, 0.7497], ["O", "4c", 0.1421, 0.1761, 0.5242], ["O", "4c", 0.1487, 0.8749, 0.2736]], "relaxed_in": "r²SCAN", "starting_structure": "a guess, made by putting other elements into another crystal's structure, and relaxing or resizing it with learned potentials", "slab": {"atoms": 240, "thickness_A": 18.6, "surface_cell": {"a": 15.21, "b": 15.22, "gamma": 60.2}}}, "ground_state": {"method": "r²SCAN", "program": "dft", "energy_above_hull_meV_per_atom": 17, "magnetic_order": "none"}, "run_times": {"this_property": ["The learned potential PET-OMat, first guess at the structure, which DFT may not use (40 atoms): 9 s on 4 vCPUs (AMD EPYC).", "The learned potential PET-OMat, screening and relaxations of candidate slabs, 5 runs: from 70 s (at most 128 atoms, 1 face) to 5.0 min (at most 128 atoms, 12 faces) on 16 vCPUs (AMD EPYC), summing to 15 min.", "r²SCAN single point, 16 runs: from 19 s (40 atoms, 32 k-points) to 3.9 min (240 atoms, 4 k-points, cell with vacuum) on 16 vCPUs (AMD EPYC), summing to 23 min.", "r²SCAN relaxation in a fixed cell, 4 runs (4 k-points, cell with vacuum): from 27 s (80 atoms, 5 steps) to 6.5 min (240 atoms, 6 steps) on 16 vCPUs (AMD EPYC), summing to 11 min.", "r²SCAN single point with band energies, 2 runs (bands at 14 k-points, cell with vacuum): 3.3 min (120 atoms, 9 k-points) and 14 min (240 atoms, 4 k-points) on 16 vCPUs (AMD EPYC).", "r²SCAN single point with band energies, 2 runs (40 atoms, bands at 1 k-point): 24 s (2×2×2 k-mesh) and 36 s (16 k-points) on 4 vCPUs (AMD EPYC).", "HSE06 single point with band energies (40 atoms, 2×2×2 k-mesh, bands at 1 k-point): 91 s on 16 vCPUs (Intel Xeon).", "HSE06 single point, 2 runs (cell with vacuum): 2.1 min (80 atoms, 4 k-points) and 2.7 min (160 atoms, 1 k-point) on 16 vCPUs (AMD EPYC).", "Together these used 19 vCPU-hours.", "These runs were for 6 cuts of its faces together."]}}